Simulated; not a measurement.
{"material": "amorphous SiO₂/largely crystalline HfO₂ with an oxide layer of 50% Pa and 50% Ta, at 3.6×10¹⁴ cations/cm²", "family": "thinner and thicker dipole layers between amorphous silica and largely crystalline hafnia", "design": {"dopant": "Ta", "codopant": "Pa", "share": 50, "cations": 4}, "added_cations_1e14_per_cm2": {"Pa": 1.81, "Ta": 1.81}, "method": "Learned potentials made this structure. NEP89 quenched the two films, and PET-MAD relaxed them, and then, with every mass set to 25 u, melted the middle of the stack at 5000 K, held it at 3200 K for 4.5 ps, cooled it to 1400 K in 9 ps and then to 100 K, and relaxed it. r²SCAN at 500 eV (PAW, Γ point, dipole correction) then relaxed it for up to 12 steps, towards 0.12 eV/Å. Atoms tagged 0 stayed where the potentials put them, and those tagged 2 moved as one body. The undoped stacks' and crystalline oxides' values were calculated beforehand in the DFT code, with the same PAW files. A threshold shift is the vacuum step of a blank, which is the same stack with a layer of HfO₂, less this stack's. The blank's layer has as many cations as this one. What HSE06 adds to the blank is taken from a blank with eight. No cell was tested for whether bonds still join the silica to the hafnia.", "check_against_measurements": "At this dose the method failed its check. With La, Al and Y, mean shifts from the blank were 0.165 V off, where predicting no shift gives 0.166, though the three came out in the measured order. From the stack with no layer, which wasn't the check's zero, they were 0.05 V off. The measured values were interpolated or scaled from other doses, and the other elements and quantities are unchecked at this one. No measured shift was compared for Pa. Measured with Ta alone, in other stacks: about +0.1 V from a cap of unknown dose (Sato et al., VLSI Symposium 2008).", "limits": "There is no silicon channel, gate metal or fixed charge, and the layer was put at the interface by hand. The potentials have no explicit long-range electrostatics. PET-MAD's energies favour large dipoles more than r²SCAN's do, so it probably exaggerates differences between layers. The slab's free faces can set its gap. The melt's height is fixed by an assumed volume for each oxide, which the added thickness mostly repeats.", "note": "This is one small glass. Its step scatters from glass to glass by 0.6 to 1.2 V, depending on the layer, so only the mean of many is a prediction. A state's shares are as the DFT code divides it among the atoms, and another division would give other shares.", "zero_of_the_shifts": "The blank only adds HfO₂ to HfO₂, which should shift nothing, yet its vacuum step lies 0.21 ± 0.05 V from that of the stack with no layer, for an unknown cause. So the zero of these shifts is unsure by about that much, and those from the blank were mostly more negative than the measured ones.", "threshold_shift_of_all_cells_V": {"mean": -0.216, "standard_error": 0.064, "cells": 125, "mean_from_the_stack_with_no_layer": -0.003}, "r2SCAN": {"vacuum_step_hafnia_less_silica_eV": -2.053, "slab_gap_eV": 2.688, "highest_filled_state_shares": {"Si": 0.02, "O": 0.95, "Hf": 0.02, "Ta": 0.0, "Pa": 0.0}, "lowest_empty_state_shares": {"Si": 0.0, "O": 0.09, "Hf": 0.0, "Ta": 0.0, "Pa": 0.9}, "threshold_shift_V": 0.114, "largest_force_left_eV_per_angstrom": 0.318, "dopants": {"Pa": {"effective_coordination_number": 4.83, "oxygen_bond_angstrom": 2.152, "share_of_its_oxygens_on_Si": 0.42, "share_of_its_oxygens_on_Hf": 0.75}, "Ta": {"effective_coordination_number": 4.55, "oxygen_bond_angstrom": 1.899, "share_of_its_oxygens_on_Si": 0.2, "share_of_its_oxygens_on_Hf": 0.8}}, "Si_O_Si_bridges": 41, "oxygens_on_one_Si": 14, "O_O_bonds": 0}, "structure_from_the_learned_potentials": {"cell_angstrom": [10.5, 10.5, 28.0], "elements": "Si O O Si O O O O O O O O O O Si O O O O Si O Si O Si O O O Si O O Si O Si Si O O O O O Si O O Si Si Si Si Si O O O O O O Si Si O O O Si Si Si Si O O O O O O Si Si O O O O O Hf O O Hf Hf O O O Hf Hf O Hf O Hf O O Hf O O O O O O O O O O Hf Hf O Hf O Hf Hf Hf O O Hf O O O O O O O O Hf O O O O O O Hf O O Hf O Hf Hf O Hf O Hf Hf Hf O O O Ta O Pa O O O O O O Pa O O O Ta", "tags": "01100000110010110111111101010010011001101110101111100110110000110000011012222112121222122211122222122121112111112111221112112121122211112221212211111111111111", "positions_angstrom": [[5.218, 5.362, 7.881], [6.066, 4.432, 11.768], [8.408, 3.739, 9.204], [4.324, 3.213, 5.992], [1.137, 1.319, 5.808], [6.629, 0.207, 6.011], [0.399, 10.289, 7.962], [4.559, 6.758, 7.322], [1.954, 2.028, 10.096], [2.086, 8.557, 12.403], [2.836, 3.386, 5.35], [2.194, 7.564, 6.538], [0.511, 4.316, 9.343], [7.838, 1.337, 8.128], [0.917, 2.763, 9.136], [9.202, 6.048, 10.135], [4.456, 1.588, 6.121], [8.865, 9.111, 9.532], [5.342, 1.567, 13.334], [8.506, 1.912, 14.369], [5.34, 5.093, 9.464], [4.62, 9.736, 9.303], [3.888, 0.187, 10.349], [7.593, 9.666, 10.455], [0.028, 6.51, 5.39], [9.366, 7.462, 18.014], [10.154, 7.907, 7.543], [9.688, 6.238, 11.7], [5.563, 3.87, 5.116], [4.366, 4.037, 7.415], [0.761, 8.804, 11.538], [4.326, 9.26, 6.17], [7.028, 4.199, 5.818], [9.514, 4.882, 9.028], [8.623, 5.871, 12.876], [3.38, 8.829, 8.534], [7.637, 2.713, 6.026], [6.097, 9.217, 9.843], [7.314, 9.049, 11.966], [1.472, 2.885, 6.087], [4.2, 2.921, 10.802], [6.464, 7.085, 13.604], [6.187, 8.608, 13.091], [0.607, 7.782, 6.22], [3.279, 1.574, 10.891], [0.201, 0.11, 6.341], [7.688, 6.198, 14.136], [6.517, 2.55, 9.936], [0.292, 10.326, 11.708], [8.26, 2.752, 12.998], [0.726, 4.778, 15.068], [1.792, 2.91, 7.678], [9.182, 0.542, 6.03], [5.553, 3.738, 10.375], [8.091, 2.124, 9.511], [9.522, 5.233, 7.439], [8.054, 0.779, 10.674], [0.937, 8.548, 9.918], [10.381, 8.952, 8.775], [7.81, 1.194, 6.526], [5.103, 0.162, 6.562], [3.623, 8.076, 7.109], [9.998, 1.995, 9.768], [7.023, 1.949, 15.176], [5.194, 0.178, 8.17], [0.514, 9.245, 5.506], [6.644, 5.122, 7.113], [0.252, 3.848, 5.614], [9.777, 5.136, 5.852], [3.245, 7.772, 13.234], [2.844, 1.132, 12.363], [8.309, 4.967, 5.13], [3.199, 7.972, 14.879], [5.507, 8.495, 21.059], [5.508, 5.776, 20.875], [2.01, 7.031, 22.456], [2.01, 5.777, 20.875], [0.352, 4.828, 19.209], [5.579, 5.767, 18.726], [5.505, 1.775, 22.448], [3.552, 1.683, 18.627], [3.755, 0.482, 22.813], [3.659, 9.68, 19.195], [7.256, 9.613, 21.345], [0.258, 4.368, 21.362], [2.005, 3.25, 21.066], [5.334, 0.27, 18.696], [7.254, 2.923, 22.882], [9.004, 1.775, 22.45], [9.007, 3.254, 21.069], [9.053, 4.529, 17.165], [0.415, 3.441, 16.488], [7.189, 9.999, 19.216], [7.256, 8.177, 22.878], [2.001, 0.527, 20.861], [9.011, 5.782, 20.881], [9.004, 0.528, 20.862], [2.009, 8.497, 21.058], [3.352, 3.592, 13.497], [0.255, 2.922, 22.884], [5.505, 0.524, 20.86], [5.109, 9.707, 16.944], [3.757, 4.365, 21.355], [1.766, 0.628, 18.718], [3.959, 6.878, 18.291], [4.063, 3.143, 17.4], [3.759, 8.179, 22.877], [2.208, 5.684, 18.67], [9.981, 1.526, 12.083], [9.032, 0.48, 18.67], [5.752, 1.717, 17.338], [1.882, 10.082, 17.059], [5.508, 7.029, 22.457], [6.315, 9.59, 14.382], [3.929, 4.498, 19.214], [3.483, 0.229, 14.844], [7.254, 0.481, 22.817], [3.76, 5.734, 22.83], [5.718, 4.372, 17.241], [8.515, 9.926, 16.955], [6.684, 7.231, 17.786], [3.758, 9.614, 21.341], [8.075, 2.165, 18.401], [9.21, 2.596, 15.675], [7.258, 5.734, 22.835], [2.26, 4.169, 17.312], [9.008, 8.5, 21.067], [7.332, 4.804, 19.267], [5.372, 0.555, 15.341], [5.508, 3.25, 21.063], [0.265, 5.735, 22.838], [2.004, 1.775, 22.449], [1.569, 7.143, 17.542], [7.484, 3.186, 16.901], [1.623, 4.712, 13.34], [0.891, 2.635, 13.007], [0.259, 9.616, 21.343], [0.252, 0.481, 22.818], [9.01, 7.032, 22.463], [9.108, 5.644, 18.776], [7.257, 4.368, 21.36], [0.204, 9.905, 19.278], [3.755, 2.923, 22.878], [0.262, 8.178, 22.877], [2.725, 1.835, 14.121], [4.624, 8.452, 12.634], [5.742, 3.471, 13.544], [7.072, 4.82, 14.778], [0.431, 5.262, 11.915], [1.515, 2.093, 15.55], [2.978, 6.192, 13.063], [4.255, 2.551, 15.485], [0.266, 1.809, 18.134], [3.131, 8.496, 16.924], [8.372, 7.156, 15.314], [9.31, 0.657, 13.808], [10.096, 7.774, 11.992], [8.078, 8.116, 16.898]]}, "structure_after_r2SCAN": {"cell_angstrom": [10.5, 10.5, 28.0], "elements": "Si O O Si O O O O O O O O O O Si O O O O Si O Si O Si O O O Si O O Si O Si Si O O O O O Si O O Si Si Si Si Si O O O O O O Si Si O O O Si Si Si Si O O O O O O Si Si O O O O O Hf O O Hf Hf O O O Hf Hf O Hf O Hf O O Hf O O O O O O O O O O Hf Hf O Hf O Hf Hf Hf O O Hf O O O O O O O O Hf O O O O O O Hf O O Hf O Hf Hf O Hf O Hf Hf Hf O O O Ta O Pa O O O O O O Pa O O O Ta", "tags": "01100000110010110111111101010010011001101110101111100110110000110000011012222112121222122211122222122121112111112111221112112121122211112221212211111111111111", "positions_angstrom": [[5.218, 5.362, 7.881], [6.033, 4.382, 11.709], [8.438, 3.787, 9.348], [4.324, 3.213, 5.992], [1.137, 1.319, 5.808], [6.629, 0.207, 6.011], [0.399, 10.289, 7.962], [4.559, 6.758, 7.322], [1.877, 1.915, 10.109], [2.368, 8.454, 12.233], [2.836, 3.386, 5.35], [2.194, 7.564, 6.538], [0.546, 4.3, 9.367], [7.838, 1.337, 8.128], [0.938, 2.758, 9.087], [9.372, 6.112, 10.141], [4.456, 1.588, 6.121], [8.9, 9.178, 9.513], [5.557, 1.609, 13.406], [8.862, 2.188, 14.125], [5.299, 5.149, 9.466], [4.629, 9.731, 9.299], [3.89, 0.172, 10.364], [7.634, 9.744, 10.408], [0.028, 6.51, 5.39], [9.922, 7.614, 17.823], [10.154, 7.907, 7.543], [9.999, 6.379, 11.647], [5.563, 3.87, 5.116], [4.366, 4.037, 7.415], [1.003, 8.794, 11.45], [4.326, 9.26, 6.17], [7.028, 4.199, 5.818], [9.566, 4.908, 9.047], [9.032, 5.839, 12.847], [3.38, 8.829, 8.534], [7.637, 2.713, 6.026], [6.122, 9.267, 9.866], [7.526, 9.104, 11.903], [1.472, 2.885, 6.087], [4.093, 2.959, 10.649], [6.849, 7.071, 13.538], [6.502, 8.591, 13.056], [0.607, 7.782, 6.22], [3.278, 1.57, 10.852], [0.201, 0.11, 6.341], [8.123, 6.255, 14.102], [6.424, 2.598, 9.784], [0.722, 10.363, 11.57], [8.191, 3.049, 12.92], [1.269, 4.839, 14.846], [1.792, 2.91, 7.678], [9.182, 0.542, 6.03], [5.476, 3.758, 10.312], [8.013, 2.181, 9.478], [9.522, 5.233, 7.439], [8.055, 0.878, 10.626], [0.988, 8.467, 9.838], [10.381, 8.952, 8.775], [7.81, 1.194, 6.526], [5.103, 0.162, 6.562], [3.623, 8.076, 7.109], [10.032, 1.966, 9.583], [7.502, 2.068, 15.116], [5.194, 0.178, 8.17], [0.514, 9.245, 5.506], [6.644, 5.122, 7.113], [0.252, 3.848, 5.614], [9.777, 5.136, 5.852], [3.554, 7.719, 13.082], [2.958, 1.232, 12.405], [8.309, 4.967, 5.13], [3.471, 7.974, 14.722], [6.088, 8.728, 20.95], [6.09, 6.009, 20.765], [2.592, 7.263, 22.347], [2.591, 6.01, 20.765], [0.928, 5.047, 19.122], [6.145, 5.979, 18.613], [6.086, 2.008, 22.338], [4.12, 1.857, 18.571], [4.337, 0.715, 22.703], [4.218, 9.87, 19.099], [7.838, 9.845, 21.235], [0.839, 4.6, 21.253], [2.586, 3.483, 20.956], [5.907, 0.439, 18.616], [7.835, 3.155, 22.773], [9.585, 2.008, 22.341], [9.588, 3.486, 20.96], [9.686, 4.658, 17.049], [0.944, 3.533, 16.26], [7.789, 10.205, 19.12], [7.837, 8.409, 22.769], [2.582, 0.759, 20.752], [9.592, 6.014, 20.771], [9.585, 0.761, 20.752], [2.59, 8.73, 20.949], [3.777, 3.576, 13.428], [0.836, 3.154, 22.774], [6.087, 0.757, 20.751], [5.76, 9.808, 16.928], [4.338, 4.598, 21.245], [2.354, 0.773, 18.613], [4.521, 7.022, 18.04], [4.638, 3.321, 17.381], [4.34, 8.411, 22.768], [2.754, 5.84, 18.506], [10.348, 1.551, 11.695], [9.603, 0.656, 18.525], [6.338, 1.914, 17.326], [2.428, 10.153, 17.006], [6.089, 7.261, 22.348], [6.737, 9.555, 14.356], [4.481, 4.704, 19.108], [4.086, 0.159, 14.999], [7.835, 0.713, 22.708], [4.342, 5.966, 22.72], [6.271, 4.554, 17.178], [9.071, 10.102, 16.814], [7.249, 7.417, 17.683], [4.339, 9.846, 21.231], [8.737, 2.355, 18.184], [9.69, 2.855, 15.361], [7.839, 5.966, 22.725], [2.782, 4.278, 17.182], [9.589, 8.732, 20.957], [7.91, 5.006, 19.147], [6.003, 0.599, 15.337], [6.089, 3.482, 20.954], [0.846, 5.967, 22.728], [2.585, 2.008, 22.34], [2.138, 7.307, 17.394], [8.035, 3.405, 16.739], [1.993, 4.668, 13.054], [0.879, 3.001, 12.476], [0.84, 9.848, 21.233], [0.834, 0.713, 22.708], [9.591, 7.265, 22.354], [9.684, 5.815, 18.638], [7.838, 4.6, 21.25], [0.766, 10.112, 19.179], [4.336, 3.155, 22.769], [0.843, 8.411, 22.767], [3.428, 1.767, 14.143], [4.944, 8.466, 12.606], [6.104, 3.58, 13.558], [7.536, 4.923, 14.848], [0.926, 5.692, 11.767], [1.971, 2.143, 15.211], [3.441, 6.139, 12.892], [4.766, 2.653, 15.506], [0.916, 1.962, 17.903], [3.675, 8.632, 16.692], [8.845, 7.29, 15.176], [9.535, 0.935, 13.434], [10.222, 7.952, 11.995], [8.61, 8.291, 16.747]]}, "run_times": ["melt and quench of 2 cells with the learned potential PET-MAD, 64 runs (158 atoms): 1,996 to 6,061 s each on 4 vCPUs (AMD EPYC, Intel Xeon).", "r²SCAN relaxation, 128 runs (158 atoms): 222 to 3,724 s each on 16 vCPUs (AMD EPYC, Intel Xeon).", "HSE06 single point, 4 runs (158 atoms): 370 to 707 s each on 16 vCPUs (AMD EPYC, Intel Xeon)."]}